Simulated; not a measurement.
{"formula": "TiGeO4", "space_group": "Cmmm", "property": "point defect", "of": {"defect": "V on Ti's site"}, "method": {"name": "HSE06 supercell at one k-point, with the atoms held where r²SCAN left them after a search in PBEsol, and corrected for its size", "program": "VASP 6.6.1, with our DFT code for the band gap and the permittivities, and pydefect 0.10.1 for the correction", "known_error": "Twelve levels of V to Ni in five semiconductors, none an oxide or halide, lay 0.2 eV too near the valence band on average and up to 0.75."}, "notes": ["Charges from +1 to −1 were calculated, in a supercell of 78 atoms whose images lie 9.5 Å apart. There, at one mean-value k-point, away from Γ, VASP relaxed 14 defect structures with PBEsol, and then, with r²SCAN, the best at each charge that the defect held. A relaxation stops, often at its first step in the second functional, once it is predicted to gain under 4 meV more in the first or 8 meV in the second, and that gain is counted. One that runs out of steps may have up to 50 meV left. The size correction (after Kumagai and Oba) uses a static permittivity of 23 to 109 by axis.", "Where V has a partly filled d or f shell, its levels are less sure, since its structures and spins come from semilocal functionals, and a hybrid too can misplace such a shell.", "Only the nearest neighbours are listed, so longer bonds may be left out.", "In such a compound of Ti, HSE06's gap may be too wide as well as too narrow, and the levels' depths err with it.", "The remaining notes are on the crystal's structure and ground state.", "The gap in r²SCAN is typically 20 to 30% too narrow, by our tests."], "values": {"host_band_gap_eV": 2.9, "stable_charges": [1, 0, -1], "transition_levels": [{"charges": "+1/0", "above_valence_band_eV": 1.18, "below_conduction_band_eV": 1.72}, {"charges": "0/-1", "above_valence_band_eV": 2.1, "below_conduction_band_eV": 0.8}]}, "structure": {"cell": {"a": 6.384, "b": 6.42, "c": 2.894}, "sites": [["Ti", "2a", 0, 0, 0], ["Ge", "2c", 0.5, 0, 0.5], ["O", "4h", 0.2002, 0, 0.5], ["O", "4i", 0, 0.3098, 0]], "relaxed_in": "r²SCAN", "starting_structure": "a calculated one, made by putting other elements into a structure from the Materials Project or the Crystallography Open Database and relaxing it with the learned potential PET-OMat"}, "ground_state": {"method": "r²SCAN", "program": "our DFT code", "energy_above_hull_meV_per_atom": 15, "magnetic_order": "none"}, "notes_on_the_results": {"notes": ["VASP then ran HSE06 on three of the defect's structures and on the perfect cell, with the atoms held. Those are the states that were stable in r²SCAN or might become so, with any other spin that lay lowest in PBEsol but that neither of the two could hold, and the hybrid hasn't tested any other charge. The valence-band top is the perfect cell's highest level, moved by r²SCAN's step from its k-point to the true top, and the gap of 2.9 eV is HSE06's by our DFT code.", "As the Fermi level rises through the gap, the defect's charge goes from +1 to 0, then −1. (+1/0) lies 1.18 eV above the valence-band top and 1.72 eV below the conduction-band bottom. (0/−1) lies 2.10 eV above the valence-band top and 0.80 eV below the conduction-band bottom.", "Counting from the valence-band top, the study from r²SCAN's energies, in the same gap, has (+1/0) at 1.70 eV; (0/−1) at 2.39 eV.", "At a charge of +1, it has 6 O at 1.85 to 1.95 Å, where Ti had 6 O at 1.93 to 1.99 Å. At a charge of 0, with one unpaired electron and 89% of the atoms' spin on one V, it has 6 O at 1.93 Å, where Ti had 6 O at 1.93 to 1.99 Å. At a charge of −1, with two unpaired electrons and 91% of the atoms' spin on one V, it has 6 O at 1.98 Å, where Ti had 6 O at 1.93 to 1.99 Å."]}, "run_times": {"this_property": ["Our DFT code, r²SCAN single point (6 atoms, 144 k-points): 5 s on 4 vCPUs (Intel Xeon 6975P-C).", "Our DFT code, HSE06 single point with band energies (6 atoms, 200 k-points, bands at 1 k-point): 20 s on 16 vCPUs (Intel Xeon).", "Our DFT code, r²SCAN single point with band energies (6 atoms, 432 k-points, bands at 4 k-points): 5 s on 4 vCPUs (AMD EPYC 9R45).", "Our DFT code, r²SCAN DFPT Γ-point phonons, permittivity and Born charges with their ground state (6 atoms, 252 k-points, further k-points of its own for the field's response): 43 s on 4 vCPUs (Intel Xeon 6975P-C).", "Our DFT code, r²SCAN DFPT Γ-point phonons with their ground state (6 atoms, 1,000 k-points): 91 s on 4 vCPUs (Intel Xeon Platinum 8488C).", "pydefect, finite-size charge corrections, 15 runs: 2 to 4 s each on 4 vCPUs, summing to 42 s.", "Its runs, timed or not, include those on the perfect crystal, and the semilocal search for the defect's structures."]}}